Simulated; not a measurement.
{"formula": "CsK2Te2", "space_group": "P2_1/m", "property": "Bader charges", "method": {"name": "r²SCAN+rVV10, with Bader's analysis of the density", "program": "our DFT code", "known_error": "In our tests on over 100 crystals, our DFT code's and VASP's mean charges of an element differed by 0.01 e in the median, and by about 0.3 e at most, in perchlorates, where our DFT code's match a calculation with all the electrons."}, "notes": ["Sites are numbered by element in the order of the structure's list, and are given only where an element's atoms differ by 0.05 e or more.", "A Bader charge is not an oxidation state: in a salt it's usually smaller, and in an alloy it also counts how the atoms share the space.", "Our own script averages the atoms' charges, and gives any maximum of the density on a bond between two like atoms of a non-metal or metalloid to those atoms.", "Electrons between the atoms, as in an electride, count as an atom's unless the density has a maximum there.", "The values leave out spin–orbit coupling."], "caution": "The crystal's structure or ground state is in some doubt; see the notes after the results.", "values": {"mean_charges_e": {"Cs": 0.77, "K": 0.77, "Te": -1.15}, "charges_of_unlike_sites_e": {"Te1": -1.52, "Te2": -0.79}, "mean_basin_volumes_Å3": {"Cs": 47.5, "K": 24.7, "Te": 64.0}}, "structure": {"cell": {"a": 5.715, "b": 5.781, "c": 14.019, "beta": 97.33}, "sites": [["Cs", "2e", 0.1811, 0.25, 0.2701], ["K", "2e", 0.3736, 0.25, 0.8802], ["K", "2e", 0.7496, 0.25, 0.4991], ["Te", "2e", 0.2932, 0.25, 0.6386], ["Te", "2e", 0.9236, 0.25, 0.0078]], "relaxed_in": "r²SCAN+rVV10", "starting_structure": "a calculated one from the Alexandria database"}, "ground_state": {"method": "r²SCAN+rVV10", "program": "our DFT code", "energy_above_hull_meV_per_atom": 79, "magnetic_order": "none"}, "notes_on_the_results": {"notes": ["The remaining notes are on the crystal's structure and ground state.", "The ground state's bands, in r²SCAN+rVV10, touch or overlap only slightly, and that functional can close a real gap."]}, "run_times": {"this_property": ["Our DFT code, r²SCAN+rVV10 single point with Bader charges (10 atoms, 210 k-points): 28 s on 16 vCPUs (Intel Xeon)."]}}